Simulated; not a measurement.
{"formula": "Nd(HCO2)3", "space_group": "R3m", "property": "Raman spectrum", "method": {"name": "harmonic modes at Γ, from force constants, Born charges and Raman tensors by perturbation theory in r²SCAN, with Placzek's formula for a powder's areas at 532 nm and 300 K, off resonance", "program": "Our DFT code, with our own scripts for the modes, their symmetries and their areas", "known_error": "In our tests on 40 insulators, half of 110 measured Raman lines were met within 1.4%, and nine in ten within 7%; the line of largest area was the one that is measured strongest in 8 of 10 crystals (whose spectra we took from memory), and no efficiency was set against a measured one."}, "notes": ["Strongest means of largest area. Widths aren't calculated, and a narrow line may stand taller.", "Only a few kinds of bond are examined in naming a mode's motion, so it may also stretch others.", "Polar modes are given at their transverse frequencies, with only the Raman area that is scattered within about 15 cm⁻¹ of those. Their longitudinal and oblique waves scatter at other frequencies, and are left out of the lines, the total and the shares.", "Our tests of these vibrations against measurement had no crystal with a partly filled 4f shell in the core.", "Stability away from Γ wasn't calculated.", "The remaining notes are on the crystal's structure and ground state.", "Nd is calculated as trivalent, with its 4f electrons held in the core, so their moment and levels are left out. Its PAW file is pslibrary's, regenerated with an added f projector that was set by agreement with VASP.", "The gap in r²SCAN is usually too narrow, but the 4f levels that are left out, above all Pr's and Tb's, can really lie inside a wide gap, and make the real one narrower still."], "caution": "Some of these results are doubtful; see the notes after them.", "structure": {"cell": {"a": 10.588, "c": 4.082}, "sites": [["Nd", "3a", 0, 0, 0], ["H", "9b", 0.1613, 0.8387, 0.4634], ["C", "9b", 0.1802, 0.8198, 0.2082], ["O", "9b", 0.1339, 0.8661, 0.983], ["O", "9b", 0.2485, 0.7515, 0.1628]], "relaxed_in": "r²SCAN", "starting_structure": "a measured one from the Crystallography Open Database"}, "values": {"lines_allowed_by_symmetry": 20, "strongest_line_cm-1": 3039, "strongest_line_percent_of_area": 24, "strongest_line_efficiency_1e-9_per_cm_per_sr": 91, "total_efficiency_1e-9_per_cm_per_sr": 390, "lines": [{"frequency_cm-1": 130, "symmetry": "E", "area_percent_of_strongest": 8, "kinetic_energy_and_motion": "O 62%, C 21%; shifts HCO₂ groups"}, {"frequency_cm-1": 164, "symmetry": "E", "area_percent_of_strongest": 83, "kinetic_energy_and_motion": "O 39%, C 35%, H 22%; turns HCO₂ groups"}, {"frequency_cm-1": 169, "symmetry": "A1", "area_percent_of_strongest": 4, "kinetic_energy_and_motion": "Nd 45%, O 38%, C 15%"}, {"frequency_cm-1": 190, "symmetry": "E", "area_percent_of_strongest": 9, "kinetic_energy_and_motion": "O 69%, C 23%; shifts HCO₂ groups"}, {"frequency_cm-1": 232, "symmetry": "E", "area_percent_of_strongest": 24, "kinetic_energy_and_motion": "O 51%, Nd 26%; stretches Nd–O"}, {"frequency_cm-1": 258, "symmetry": "E", "area_percent_of_strongest": 47, "kinetic_energy_and_motion": "O 86%; turns HCO₂ groups"}, {"frequency_cm-1": 260, "symmetry": "A1", "area_percent_of_strongest": 17, "kinetic_energy_and_motion": "O 85%; shifts HCO₂ groups"}, {"frequency_cm-1": 288, "symmetry": "A1", "area_percent_of_strongest": 2, "kinetic_energy_and_motion": "O 75%, C 17%; turns HCO₂ groups"}, {"frequency_cm-1": 290, "symmetry": "E", "area_percent_of_strongest": 7, "kinetic_energy_and_motion": "O 87%; turns HCO₂ groups"}, {"frequency_cm-1": 783, "symmetry": "E", "area_percent_of_strongest": 2, "kinetic_energy_and_motion": "O 75%, C 23%; bends HCO₂ groups"}, {"frequency_cm-1": 784, "symmetry": "A1", "area_percent_of_strongest": 2, "kinetic_energy_and_motion": "O 73%, C 25%; bends HCO₂ groups"}, {"frequency_cm-1": 1104, "symmetry": "E", "area_percent_of_strongest": 2, "kinetic_energy_and_motion": "H 60%, C 35%; bends HCO₂ groups"}, {"frequency_cm-1": 1380, "symmetry": "E", "area_percent_of_strongest": 27, "kinetic_energy_and_motion": "O 55%, C 41%; stretches C–O symmetrically"}, {"frequency_cm-1": 1385, "symmetry": "A1", "area_percent_of_strongest": 50, "kinetic_energy_and_motion": "O 57%, C 38%; stretches C–O symmetrically"}, {"frequency_cm-1": 1430, "symmetry": "A1", "area_percent_of_strongest": 12, "kinetic_energy_and_motion": "H 69%, O 21%; bends HCO₂ groups"}, {"frequency_cm-1": 1450, "symmetry": "E", "area_percent_of_strongest": 4, "kinetic_energy_and_motion": "H 81%, O 15%; bends HCO₂ groups"}, {"frequency_cm-1": 1598, "symmetry": "E", "area_percent_of_strongest": 4, "kinetic_energy_and_motion": "C 67%, O 21%; stretches C–O antisymmetrically"}, {"frequency_cm-1": 1599, "symmetry": "A1", "area_percent_of_strongest": 10, "kinetic_energy_and_motion": "C 60%, H 24%, O 16%; stretches C–O antisymmetrically"}, {"frequency_cm-1": 3039, "symmetry": "A1", "area_percent_of_strongest": 100, "kinetic_energy_and_motion": "H 92%; stretches C–H"}, {"frequency_cm-1": 3041, "symmetry": "E", "area_percent_of_strongest": 11, "kinetic_energy_and_motion": "H 92%; stretches C–H"}], "optical_modes_by_where_symmetry_allows_them": {"Raman and infrared": "8A1 + 12E", "neither Raman nor infrared": "4A2"}, "mean_electronic_permittivity": 2.93}, "ground_state": {"method": "r²SCAN", "program": "our DFT code", "energy_above_hull_meV_per_atom": 122, "magnetic_order_without_4f_moments": "none"}, "notes_on_the_results": {"notes": ["The line at 164 cm⁻¹ is 83% as strong as the strongest, so a small error could make them change places.", "In the vibration at 3039 cm⁻¹, with the largest move of an atom taken as 0.1 Å, the first-order changes of length include +0.11 Å for C–H (1.10 Å long).", "For the three strongest lines, the sites with at least 15% of the kinetic energy are: H (92%) in the A1 line at 3039 cm⁻¹; O1 (35%), C (35%) and H (22%) in the E line at 164 cm⁻¹; C (38%), O2 (36%) and O1 (21%) in the A1 line at 1385 cm⁻¹. An element's sites are numbered in the structure's order."]}, "run_times": {"this_property": ["Our DFT code, r²SCAN DFPT Γ-point phonons, permittivity and Born charges with their ground state (13 atoms, 112 k-points): 5.6 min on 4 vCPUs (Intel Xeon 6975P-C).", "Our DFT code, r²SCAN DFPT Raman tensors and χ⁽²⁾ with their ground state (13 atoms, 4×4×4 k-mesh, 4×4×4 k-mesh for the field's response in a reduced basis): 2.8 min on 16 vCPUs (Intel Xeon).", "Together these used 67 vCPU-minutes."]}}